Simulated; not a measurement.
{"formula": "K(H2)(SH)", "space_group": "Pmc2_1", "property": "spin–orbit splittings at the band edges", "method": {"name": "r²SCAN with spin–orbit coupling", "program": "dft", "known_error": "In our tests on 11 semiconductors with no atom heavier than tellurium, r²SCAN's split-off energies were typically 5% under the measured ones (in Carrier and Wei, arXiv:cond-mat/0403409), while its gaps are usually too narrow, and its spin splittings have had only one test against measurement (Sakano et al., arXiv:1205.3005)."}, "notes": ["The bands, and so the gap, were made self-consistent with spin–orbit coupling, with no atom moved.", "Coordinates of k are in the reciprocal axes of the conventional cell.", "The remaining notes are on the crystal's structure and ground state.", "The gap in r²SCAN+rVV10 is typically 20 to 30% too narrow, by our tests."], "structure": {"cell": {"a": 4.407, "b": 9.395, "c": 4.668}, "sites": [["K", "2a", 0, 0.1758, 0], ["H", "2b", 0.5, 0.0398, 0.3588], ["H", "2b", 0.5, 0.3898, 0.0761], ["H", "2b", 0.5, 0.4367, 0.9464], ["S", "2b", 0.5, 0.166, 0.5]], "relaxed_in": "r²SCAN+rVV10", "starting_structure": "a calculated one from the Alexandria database"}, "values": {"r²SCAN_gap_without_the_coupling_eV": 4.27, "r²SCAN_gap_with_the_coupling_eV": 4.27, "valence_top_at": "Γ", "conduction_bottom_at": "zone-boundary point k = (0.5, 0.5, 0)", "valence_spin_splitting_meV": 0, "valence_spin_splitting_coefficient_α_eV_Å": "under 0.05", "conduction_spin_splitting_meV": 0, "conduction_spin_splitting_coefficient_α_eV_Å": "under 0.05"}, "ground_state": {"method": "r²SCAN+rVV10", "program": "dft", "energy_above_hull_meV_per_atom": 43, "magnetic_order": "none"}, "notes_on_the_results": {"notes": ["Without the coupling, neither edge is a threefold level that lies clear of the other bands, so no split-off energy is given.", "Spins at the valence edge: the band's two branches lie within 1 meV of each other. Near Γ they have no splitting that is linear in k, or one with a coefficient under 0.05 eV Å. The fit gives about 0.007, which is too small to be resolved here.", "Spins at the conduction edge: the band's two branches lie within 1 meV of each other. Near the zone-boundary point k = (0.5, 0.5, 0) they have no splitting that is linear in k, or one with a coefficient under 0.05 eV Å."]}, "run_times": {"this_property": ["r²SCAN single point, 2 runs (10 atoms): 8 s (48 k-points) and 14 s (196 k-points) on 4 vCPUs (Intel Xeon).", "r²SCAN single point with band energies, 3 runs (10 atoms, 48 k-points): from 7 s (bands at 7 k-points) to 18 s (bands at 95 k-points) on 4 vCPUs (Intel Xeon), summing to 35 s.", "r²SCAN+SOC single point with band energies (10 atoms, 48 k-points, with a search for the band edges over many further k-points): 7 s on 16 vCPUs (AMD EPYC).", "Together these used 5.7 vCPU-minutes."]}}